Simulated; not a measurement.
{"formula": "KCr(C2O4)2·2H2O", "space_group": "C2/m", "property": "magnetocrystalline anisotropy and orbital moments", "method": {"name": "r²SCAN with spin–orbit coupling, in the projected form, by second variation", "program": "dft", "known_error": "On insulators with first-row d³ or high-spin d⁵ ions in our tests, it missed the measured anisotropy by up to 0.35 meV per magnetic atom. On eight of those in the DFT code, second variation missed by up to 0.13 meV, which was half of that crystal's measured value, and gave the wrong sign for one with a tiny anisotropy. r²SCAN has no unique form for spins that can tilt. On 60 random magnets with small cells, in the DFT code but with older PAW data and coarser k-meshes, the spin–orbit part in its multicollinear form, which we trust less, differed from the projected form's by a median of 21%, and had the other sign for 6. In the projected form, second variation came within 10% of self-consistent runs for 56 of the 58 of those that had both."}, "notes": ["These values belong to the calculated collinear order, which may well not be the real one, and another order would have others.", "The anisotropy is for 0 K, and includes the dipolar energy. We haven't tested the orbital moments against measurements.", "The remaining notes are on the crystal's structure and ground state.", "In our tests on oxides, the gap in r²SCAN with a U missed measured ones by 0.5 eV on average, and was about as often too wide as too narrow.", "r²SCAN+U can choose the wrong magnetic order, or give one to a crystal that really has none."], "caution": "Some of these results are doubtful; see the notes after them.", "values": {"anisotropy_constant_MJ_per_m3": 0.053, "anisotropy_energy_meV_per_magnetic_atom": 0.077, "easy_axis": "b", "hard_axis": "[1 0 −4]", "direction_is_clear_of_the_known_error": false, "spin_magnetisation_T": 0.15, "orbital_moments_μB": {"spins along b": {"Cr": -0.025}, "spins along [1 0 0.13]": {"Cr": -0.02}}}, "structure": {"cell": {"a": 6.593, "b": 7.164, "c": 9.932, "beta": 91.36}, "sites": [["K", "2a", 0, 0, 0], ["Cr", "2d", 0, 0.5, 0.5], ["H", "8j", 0.1503, 0.1129, 0.4013], ["C", "8j", 0.1298, 0.3915, 0.2466], ["O", "4i", 0.2085, 0, 0.4449], ["O", "8j", 0.0624, 0.3194, 0.3574], ["O", "8j", 0.1907, 0.3032, 0.1512]], "relaxed_in": "r²SCAN+U (U = 1 eV on Cr)", "starting_structure": "a measured one from the Crystallography Open Database"}, "ground_state": {"method": "r²SCAN+U", "program": "dft", "energy_above_hull_meV_per_atom": 54, "magnetic_order": "ferromagnetic", "kind_of_order_is_decided_in_this_method": false}, "notes_on_the_results": {"notes": ["Spin–orbit coupling is added to the collinear state by second variation. In r²SCAN the spin moments within atomic spheres are Cr 2.41 μB. This calculation leaves out the U, so its moments and gap differ from the ground state's. Without spin–orbit coupling, and on a rough k-mesh, the gap is about 3.4 eV.", "The easiest direction comes out as b. Spins along [1 0 0.13] cost 0.077 meV per magnetic atom more, and along [1 0 −4], the hardest, 0.142. The barrier between the first two is K = 0.053 MJ/m³. In our tests on insulators semilocal functionals have missed by as much as this K, so which direction is easiest is in some doubt.", "In meV per magnetic atom, the energy along [1 0 0.13] less that along b is made of +0.076 from spin–orbit coupling in second variation and +0.001 from the dipolar fields between the atoms (without a sample's shape). Half the change in each element's spin–orbit energy is K +0.000, Cr +0.074, H +0.000, C +0.000, O +0.002. That splits what two elements cause together equally between them, and would add up to the first part if second order were exact.", "Orbital moments are means over a site's atoms, projected on orthogonalised (Löwdin) atomic orbitals, in second variation, and positive where parallel to the atom's spin.", "The anisotropy field 2|K|/M would be 0.89 T and the hardness 1.73, but no field, magnetic hardness or energy product is given as a value where μ₀M is under 0.2 T.", "The dipolar part is summed over the spin density of the run without spin–orbit coupling. It leaves out each atom's field on itself, taking an atom to be all the points that lie nearest to it. With touching spheres as the atoms, it would be +0.005 meV per magnetic atom, in place of +0.001.", "In its projected form, r²SCAN sees the spin density only along the direction that is being tested, so a tilt of the spins away from that direction has no exchange field.", "The finest k-mesh has 384 points, with a smearing of 0.05 eV. The directions are compared by their free energies at that smearing. The PAW data and the cutoff, of 594 eV, are the defaults of the DFT code.", "The remaining notes are on the crystal's structure and ground state.", "The magnetic order is undecided, since the lowest states are too close to rank with confidence.", "The gap depends on the order: in r²SCAN+U and on the same k-points, another state, with opposed spins and no net moment, has a gap that is 0.08 eV wider."]}, "run_times": {"this_property": ["r²SCAN single point (20 atoms, 48 k-points, spin-polarised): 22 s on 4 vCPUs (Intel Xeon).", "NumPy and SciPy, dipolar sum over the spin density: 18 s on 4 vCPUs (Intel Xeon).", "r²SCAN single point with force-theorem magnetic anisotropy, continued from the converged state (20 atoms, 48 k-points, 384-point k-mesh for the non-self-consistent bands, spin-polarised): 2.2 min on 4 vCPUs (Intel Xeon).", "Together these used 11 vCPU-minutes."]}}